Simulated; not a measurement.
{"formula": "Sr5PbBr12", "space_group": "C2/m", "property": "relaxed structure and formation energy", "method": {"name": "r²SCAN+rVV10", "program": "our DFT code", "known_error": "On layered crystals in our tests, it missed measured formation enthalpies by 0.08 eV per atom and volumes by 1.9% on average. Its competing phases and elements may have used any of our builds. Put on one zero, their energies agreed within 0.13 meV per atom in nine of ten, but about one magnetic run in fifty ended in another state."}, "notes": ["A learned potential took the relaxation's first steps, and DFT finished it. No distortion of lower symmetry was looked for, except any that an order of spins or orbitals brings, so the crystal may be unstable against one.", "The values with spin–orbit coupling rest on a further run, with no atom moved. All the others leave it out. In our tests on six compounds, our DFT code and VASP differed by 0.01 eV per atom on average in the coupling's effect on the formation energy.", "The hull is built from a list of measured and predicted phases of these elements, in the same method. Most of those were relaxed by a learned potential and then loosely by DFT, which in a few left the potential's cell as it was.", "Without spin–orbit coupling, which lowers free atoms of Tl, Pb, Bi and Po, the cohesive energy is too high.", "A label such as Sr1 counts that element's sites, in the structure's order.", "The formation energy is relative to fcc Sr (ferromagnetic in r²SCAN+rVV10, unlike the real metal; the moments lower that metal by about 8 meV per Sr atom), fcc Pb and solid Br₂.", "Our list of phases has no other structure of this formula, so none was compared.", "Without spin–orbit coupling, the gap in r²SCAN+rVV10 of a halide of Tl or Pb is typically about 10% too narrow.", "With spin–orbit coupling a gap in r²SCAN+rVV10 is usually too narrow, so it needn't be nearer the real one than the gap without."], "caution": "Some of these results are doubtful; see the notes after them.", "structure": {"cell": {"a": 7.884, "b": 13.655, "c": 12.348, "beta": 102.29}, "sites": [["Sr", "2a", 0, 0, 0], ["Sr", "4g", 0, 0.3335, 0], ["Sr", "4h", 0, 0.1667, 0.5], ["Pb", "2d", 0, 0.5, 0.5], ["Br", "4i", 0.2108, 0, 0.6286], ["Br", "4i", 0.3759, 0, 0.1284], ["Br", "8j", 0.1236, 0.1668, 0.8712], ["Br", "8j", 0.2089, 0.334, 0.6285]], "relaxed_in": "r²SCAN+rVV10", "before_relaxation": {"source": "a calculated one from the Alexandria database", "space_group": "C2/m", "cell": {"a": 7.937, "b": 13.802, "c": 13.93, "beta": 90.11}, "sites": [["Sr", "2a", 0, 0, 0], ["Sr", "4g", 0, 0.3335, 0], ["Sr", "4h", 0, 0.1666, 0.5], ["Pb", "2d", 0, 0.5, 0.5], ["Br", "4i", 0.1674, 0, 0.6134], ["Br", "4i", 0.334, 0, 0.1129], ["Br", "8j", 0.1658, 0.1667, 0.887], ["Br", "8j", 0.1662, 0.3337, 0.6134]]}}, "values": {"formation_energy_eV_per_atom": -2.14, "energy_above_hull_meV_per_atom": 55, "cohesive_energy_eV_per_atom": 3.84, "band_gap_eV": 4.25, "density_g_per_cm3": 4.1, "volume_Å3_per_atom": 36.08, "magnetic_order": "none", "formation_energy_with_spin_orbit_eV_per_atom": -2.121, "band_gap_with_spin_orbit_eV": 3.6, "dimensions_of_bonding": 2, "is_polar": false, "nearest_neighbours_Å": {"Pb–Br": 3.04, "Sr–Br": 3.05}, "neighbours": {"Sr1, Sr2 and Sr3": "6 Br at 3.05 to 3.06 Å [SrBr₆ octahedron, angles 83 to 97°]", "Pb": "6 Br at 3.04 Å [PbBr₆ octahedron, angles 84 to 96°]", "Br1 and Br4": "1 Pb at 3.04 Å and 2 Sr at 3.06 Å", "Br2 and Br3": "3 Sr at 3.05 Å"}, "lowest_mixture_of_other_formulas": [{"formula": "SrBr2", "space_group": "P4/n", "share_of_atoms": 0.833, "formation_energy_eV_per_atom": -2.424, "structure_is_from": "the Materials Project"}, {"formula": "PbBr2", "space_group": "Pnma", "share_of_atoms": 0.167, "formation_energy_eV_per_atom": -1.055, "structure_is_from": "the Materials Project"}], "energy_above_that_mixture_meV_per_atom": 55}, "notes_on_the_results": {"notes": ["Through their 6 Br, Sr1 and Sr2 each share edges with 6 Sr. Through its 6 Br, Sr3 shares edges with 3 Sr and 3 Pb. Through its 6 Br, Pb shares edges with 6 Sr.", "The strongest bonds, judged by their lengths, form layers, and the shortest contact between those is Br–Br at 3.93 Å.", "No moments survive from a start with parallel spins.", "Whether the band gap is direct is left open, since the calculated cell is nearly 3 copies of a smaller one, whose bands it folds together."]}, "run_times": {"relaxation_and_ground_state": ["The learned potential PET-MAD, first guess at the structure, which DFT may not use (18 atoms): 8 s on 4 vCPUs (AMD EPYC).", "Our DFT code, r²SCAN+rVV10 single point (18 atoms, 18 k-points, spin-polarised): 11 s on 16 vCPUs (Intel Xeon).", "Our DFT code, r²SCAN+rVV10 single point (18 atoms, 12 k-points): 17 s on 4 vCPUs (Intel Xeon).", "Our DFT code, r²SCAN+rVV10 relaxation, 3 runs (18 atoms): from 10 s (18 k-points, 2 steps) to 27 s (18 k-points, 9 steps) on 16 vCPUs (Intel Xeon), summing to 50 s.", "Our DFT code, r²SCAN+rVV10 single point with band energies, 3 runs (18 atoms, 18 k-points): from 5 s (bands at 15 k-points) to 10 s (bands at 63 k-points) on 16 vCPUs, summing to 24 s.", "Our DFT code, r²SCAN+rVV10+SOC single point with band energies, 2 runs (18 atoms, 12 k-points): 28 s (with a search for the band edges over many further k-points) and 29 s (bands at 8 k-points) on 16 vCPUs.", "Together these used 40 vCPU-minutes."]}}